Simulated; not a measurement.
{"formula": "Ba2EuWO6", "space_group": "R-3", "property": "band gap", "method": {"name": "HSE06, without phonons or spin–orbit coupling", "program": "our DFT code", "known_error": "In our tests on three rock-salt chalcogenides of divalent europium, HSE06's gap was 1 to 1.5 eV narrower than the measured one, and we have no test on its other compounds."}, "notes": ["With divalent europium this gap depends on the code: VASP's is usually about 0.3 eV narrower than our DFT code's.", "HSE06 with spin–orbit coupling isn't set up here for magnets.", "Spin–orbit coupling, which is left out, may change this gap.", "Coordinates of k are in the reciprocal axes of the conventional cell.", "The remaining notes are on the crystal's structure and ground state.", "r²SCAN can make the volume of a compound of divalent Eu 5% too small.", "r²SCAN can choose the wrong magnetic order in a metal."], "caution": "Some of these results are doubtful; see the notes after them.", "structure": {"cell": {"a": 6.066, "c": 14.643}, "sites": [["Ba", "6c", 0, 0, 0.2512], ["Eu", "3a", 0, 0, 0], ["W", "3b", 0, 0, 0.5], ["O", "18f", 0.0362, 0.4698, 0.2429]], "relaxed_in": "r²SCAN", "starting_structure": "a guess, made by putting other elements into another crystal's structure, and relaxing or resizing it with learned potentials"}, "values": {"band_gap_eV": 0.62, "gap_type": "direct", "valence_top_at": "zone-boundary point k = (0, 0.5, 1)", "conduction_bottom_at": "zone-boundary point k = (0, 0.5, 1)", "least_direct_gap_eV": 0.62, "band_gap_with_spin_orbit_eV": null}, "ground_state": {"method": "r²SCAN", "program": "our DFT code", "energy_above_hull_meV_per_atom": 0, "band_gap_eV": 0.0, "band_gap_with_spin_orbit_eV": 0.0, "magnetic_order": "ferromagnetic"}, "notes_on_the_results": {"notes": ["Both edges belong to the majority spin.", "HSE06 can hold up moments and open a false gap in a compound of a 4d or 5d metal that is really a metal, as many ruthenates and molybdates are.", "The structure was relaxed as a metal's, since r²SCAN leaves it no gap.", "The remaining notes are on the crystal's structure and ground state.", "r²SCAN puts europium's filled 4f states too high, which often closes a gap, and then makes its magnetic order unreliable. In that functional the crystal's electrons nearly fill whole bands, so the real one may well be a semiconductor.", "Spin–orbit coupling takes the ground state's density of states at the Fermi level from 0.20 to 0.10 per eV per atom."]}, "run_times": {"this_property": ["Our DFT code, HSE06 single point with band energies, 3 runs (10 atoms, 98 k-points, spin-polarised): from 3.3 min (bands at 7 k-points) to 6.4 min (bands at 9 k-points) on 16 vCPUs (Intel Xeon), summing to 14 min.", "Our DFT code, PBEsol+U single point (10 atoms, 16 k-points, spin-polarised): 10 s on 4 vCPUs (Intel Xeon).", "Our DFT code, PBEsol+U search for the lowest filling of the orbitals (10 atoms, 16 k-points, spin-polarised, light settings): 20 s on 4 vCPUs (Intel Xeon).", "Our DFT code, PBEsol+U single point (10 atoms, 16 k-points, spin-polarised): 9 s on 4 vCPUs (Intel Xeon).", "Together these used 3.9 vCPU-hours."]}}